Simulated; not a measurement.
{"material": "Pm-3m Ti₃InN(111) on Pmmn Ag₃Sn(100)", "family": "joints between two conductors", "design": {"substrate": "Ag3Sn", "film": "Ti3InN", "fit": 1}, "method": "One abrupt interface between two stoichiometric slabs in vacuum, at 0 K, with the film strained to the substrate. Indices are on the axes of each space group's standard setting. Each crystal was relaxed beforehand in r²SCAN+rVV10 in VASP. The learned potential PET-MAD ranked its faces and endings, and with D3 chose the arrangement, and but for magnetic metals and some other magnets set the film's thinning and inner displacements and each slab's far face, which DFT holds as they are. r²SCAN+rVV10 in our DFT code (PAW, 480 eV, dipole correction) relaxed up to 6 Å on each side of the interface, and the same atoms of each slab alone, for up to three pairs of endings. The values are those of the pair with the highest work of separation less the cost of its two cuts, which is the potential's less what the bare slabs gain in DFT.", "check_against_measurements": {"summary": "The works were compared with published values for 30 pairs. The 6 pairs of solid elements, whose values rest on estimated surface energies, were 0.27 J/m² off (root mean square), but the 24 of a metal on a carbide, nitride or boride, mostly measured as liquid drops and then raised by 28% (the median by which the solid metals' calculated surface energies exceed their liquids' measured surface tensions), were 1.3 J/m² too high on average, and their differences hardly beat predicting none (1.15 against 1.26 J/m²). The work functions of 41 faces, nearly all of elements, were 0.31 eV off, and 0.11 eV too low on average. Works between other compounds, and the distance, are unchecked. About a fifth of the library was added after this comparison: most of its magnets, ordered alloys and semimetals, every crystal of over 24 atoms, and those with Pr, Nd or a noble gas.", "properties": {"work of separation": {"bar": "missed, with an error in a change of 1.18 J/m², against a bar of 0.45 and 1.44 for predicting no change", "least_change_taken_as_resolved": "1.45 J/m²"}, "contact potential": {"bar": "missed, with an error in a change of 0.41 eV, against a bar of 0.30 and 0.82 for predicting no change", "least_change_taken_as_resolved": "0.45 eV"}}}, "warnings": ["Nothing tests how far the two crystals would react in time, or whether this interface could be grown. Other faces, endings or oxygen contents can give very different values."], "substrate": {"formula": "Ag3Sn", "space_group": "Pmmn", "lattice_lengths_A": [4.764, 6.022, 5.165], "face": "(100)", "cells_in_the_ending": 1, "outer_planes_before_relaxing": "Ag₃Sn, Ag₃Sn at 2.4 Å", "on_the_relaxed_bare_face": "each element's outermost atom lies at a depth of 0.0 Å for Sn and 0.1 Å for Ag", "bare_work_function_eV": 4.54}, "film": {"formula": "Ti3InN", "space_group": "Pm-3m", "lattice_lengths_A": [4.179, 4.179, 4.179], "face": "(111)", "cells_in_the_ending": 1, "outer_planes_before_relaxing": "Ti₃In, N at 1.2 Å, Ti₃In at 2.4 Å", "on_the_relaxed_bare_face": "each element's outermost atom lies at a depth of 0.0 Å for In, 0.4 Å for Ti and 1.5 Å for N", "note": "The lattice lengths are the unstrained crystal's, and the bare levels the strained film's.", "bare_work_function_eV": 4.61}, "fit": "2 cells of Ti₃InN(111) on 2 of Ag₃Sn(100), with [10-1] along [010], in 62.2 Å² and 90 atoms; the film is strained by +1.9% and +0.9% in the plane and −1.5% along its normal", "values": {"work_of_separation_J_per_m2": 2.69, "shortest_distance_across_A": 2.84, "contact_potential_eV": 0.07}, "standard_errors": {}, "definitions": {"work_of_separation_J_per_m2": "The energy to part the interface into two relaxed slabs, with the film still strained.", "shortest_distance_across_A": "The shortest distance between an atom of the substrate and one of the film.", "contact_potential_eV": "The film's work function less the substrate's, on the bare faces that join."}, "search": ["the learned potential PET-MAD, with D3's dispersion, relaxed 32 placings of 2 pairs of endings, and has a work of separation of 2.83 J/m² for this one", "Ag₃Sn ends, before relaxing and in one cell of its face, in Ag₃Sn, Ag₃Sn at 2.4 Å", "Ti₃InN ends, before relaxing and in one cell of its face, in Ti₃In, N at 1.2 Å, Ti₃In at 2.4 Å"], "other_endings": ["in the same DFT with Ti₃InN ending in N, Ti₃In at 1.2 Å, N at 2.4 Å, which ranks 0.69 J/m² behind: contact potential +0.31 eV and work of separation 1.98 J/m², with a bare work function of 4.85 eV for Ti₃InN and N–Ag nearest across (its joined cell's furthest atom, of N, moved 0.61 Å)"], "bonding": "shortest distance across 2.84 Å (In–Ag, the film's atom first); contacts within 1.17 times their covalent radii and 0.7 Å of both atoms' shortest: In–Ag 8.0 per nm² at 2.84–3.03 Å, Ti–Ag 20.9 per nm² at 2.87–3.12 Å, Ti–Sn 8.0 per nm² at 2.87–3.06 Å, In–Sn 1.6 per nm² at 3.15 Å", "structure": {"cell_A": [[0.0, 6.022, 0.0], [-10.33, 0.0, 0.0], [0.0, 0.0, 35.84]], "symbols": "Ag Ag Ag Sn Ag Ag Ag Sn Ag Ag Ag Sn Ag Ag Ag Sn Ag Ag Ag Sn Ag Ag Ag Sn Ag Ag Ag Sn Ag Ag Ag Sn Ag Ag Ag Sn Ag Ag Ag Sn N Ti Ti Ti In N Ti Ti Ti In N Ti Ti Ti In N Ti Ti Ti In N Ti Ti Ti In N Ti Ti Ti In N Ti Ti Ti In N Ti Ti Ti In N Ti Ti Ti In N Ti Ti Ti In", "substrate_atoms": 40, "positions_from_the_learned_potential_A": [[-4.26, 3.01, 6.98], [-1.72, 4.54, 6.99], [-1.72, 1.49, 6.99], [-4.27, 0.0, 6.73], [-0.85, 0.0, 9.34], [-3.46, 4.56, 9.33], [-3.45, 1.46, 9.33], [-0.89, 3.01, 9.35], [-4.27, 3.01, 11.74], [-1.74, 4.52, 11.74], [-1.74, 1.51, 11.74], [-4.3, 0.0, 11.74], [-0.89, 6.02, 14.16], [-3.43, 4.54, 14.16], [-3.43, 1.48, 14.16], [-0.91, 3.01, 14.08], [-4.22, 3.01, 16.52], [-1.66, 4.46, 16.51], [-1.67, 1.55, 16.51], [-4.4, 6.02, 16.47], [-9.43, 3.01, 6.98], [-6.88, 4.54, 6.99], [-6.88, 1.49, 6.99], [-9.43, 0.0, 6.73], [-6.02, 0.0, 9.34], [-8.62, 4.56, 9.33], [-8.62, 1.46, 9.33], [-6.06, 3.01, 9.35], [-9.44, 3.01, 11.74], [-6.91, 4.52, 11.74], [-6.91, 1.51, 11.74], [-9.46, 0.0, 11.74], [-6.08, 6.02, 14.07], [-8.62, 4.51, 14.13], [-8.62, 1.51, 14.13], [-6.03, 3.01, 14.09], [-9.49, 3.0, 16.5], [-6.87, 4.49, 16.45], [-6.88, 1.53, 16.45], [-9.4, 6.02, 16.46], [-2.31, 6.01, 29.11], [-3.18, 4.48, 28.37], [-5.72, 2.99, 28.38], [-3.18, 1.52, 28.37], [-5.75, 6.01, 28.31], [-4.04, 3.0, 27.11], [-4.9, 1.49, 25.92], [-2.31, 3.0, 25.92], [-4.91, 4.51, 25.92], [-2.32, 6.01, 25.87], [-5.76, 6.01, 24.73], [-6.63, 4.5, 23.55], [-4.04, 6.0, 23.54], [-6.63, 1.49, 23.54], [-4.04, 2.99, 23.55], [-2.33, 6.01, 22.38], [-3.19, 4.51, 21.17], [-5.79, 3.0, 21.18], [-3.19, 1.49, 21.17], [-5.78, 6.01, 21.18], [-4.08, 3.0, 20.06], [-4.94, 1.5, 18.86], [-7.55, 6.01, 18.84], [-4.94, 4.5, 18.86], [-2.33, 6.01, 18.81], [-7.48, 3.0, 29.11], [-8.34, 1.47, 28.37], [-0.55, 6.01, 28.38], [-8.34, 4.53, 28.37], [-0.59, 3.0, 28.31], [-9.2, 6.01, 27.11], [-10.07, 4.5, 25.92], [-7.48, 6.01, 25.92], [-10.07, 1.5, 25.92], [-7.48, 3.0, 25.87], [-0.6, 3.0, 24.73], [-1.46, 1.49, 23.55], [-9.21, 2.99, 23.54], [-1.46, 4.5, 23.54], [-9.21, 6.0, 23.55], [-7.49, 3.0, 22.38], [-8.34, 1.51, 21.17], [-0.62, 6.01, 21.19], [-8.34, 4.49, 21.18], [-0.61, 3.0, 21.18], [-9.22, 6.01, 20.07], [-10.09, 4.54, 18.87], [-2.37, 3.0, 18.89], [-10.09, 1.47, 18.87], [-7.53, 3.0, 18.78]], "relaxed_positions_A": [[-4.26, 3.01, 6.98], [-1.72, 4.54, 6.99], [-1.72, 1.49, 6.99], [-4.27, 0.0, 6.73], [-0.85, 0.0, 9.34], [-3.46, 4.56, 9.33], [-3.45, 1.46, 9.33], [-0.89, 3.01, 9.35], [-4.27, 3.01, 11.74], [-1.74, 4.52, 11.74], [-1.74, 1.51, 11.74], [-4.3, 0.0, 11.74], [-0.89, 6.02, 14.16], [-3.44, 4.54, 14.19], [-3.44, 1.47, 14.19], [-0.94, 3.01, 14.11], [-4.25, 3.01, 16.57], [-1.69, 4.46, 16.56], [-1.69, 1.55, 16.56], [-4.41, 6.02, 16.52], [-9.43, 3.01, 6.98], [-6.88, 4.54, 6.99], [-6.88, 1.49, 6.99], [-9.43, 0.0, 6.73], [-6.02, 0.0, 9.34], [-8.62, 4.56, 9.33], [-8.62, 1.46, 9.33], [-6.06, 3.01, 9.35], [-9.44, 3.01, 11.74], [-6.91, 4.52, 11.74], [-6.91, 1.51, 11.74], [-9.46, 0.0, 11.74], [-6.08, 6.02, 14.09], [-8.63, 4.51, 14.15], [-8.63, 1.51, 14.15], [-6.06, 3.01, 14.1], [-9.51, 3.01, 16.55], [-6.89, 4.5, 16.49], [-6.89, 1.52, 16.49], [-9.43, 6.02, 16.52], [-2.26, 6.02, 29.18], [-3.12, 4.49, 28.45], [-5.66, 3.0, 28.46], [-3.12, 1.52, 28.44], [-5.7, 6.02, 28.38], [-3.98, 3.01, 27.18], [-4.85, 1.49, 26.0], [-2.26, 3.0, 25.99], [-4.85, 4.52, 26.0], [-2.26, 6.02, 25.95], [-5.71, 6.02, 24.81], [-6.57, 4.51, 23.63], [-3.99, 6.01, 23.62], [-6.58, 1.5, 23.62], [-3.99, 3.0, 23.62], [-2.28, 6.02, 22.43], [-3.16, 4.5, 21.27], [-5.73, 3.01, 21.26], [-3.16, 1.5, 21.27], [-5.75, 6.01, 21.23], [-4.05, 3.0, 20.06], [-4.92, 1.48, 18.91], [-7.5, 6.02, 18.89], [-4.92, 4.53, 18.91], [-2.32, 6.02, 18.88], [-7.43, 3.0, 29.18], [-8.29, 1.48, 28.45], [-0.5, 6.01, 28.46], [-8.29, 4.53, 28.44], [-0.54, 3.01, 28.38], [-9.15, 6.02, 27.18], [-10.02, 4.5, 26.0], [-7.42, 6.01, 25.99], [-10.02, 1.51, 26.0], [-7.43, 3.01, 25.95], [-0.54, 3.01, 24.81], [-1.41, 1.5, 23.63], [-9.15, 3.0, 23.62], [-1.41, 4.51, 23.62], [-9.16, 6.01, 23.62], [-7.44, 3.01, 22.43], [-8.31, 1.5, 21.27], [-0.55, 6.02, 21.28], [-8.31, 4.5, 21.27], [-0.57, 3.0, 21.23], [-9.18, 6.02, 20.09], [-10.11, 4.54, 18.93], [-2.35, 3.01, 18.94], [-10.11, 1.47, 18.93], [-7.51, 3.0, 18.82]], "largest_force_eV_per_A": 0.033}, "run_times": ["structure search with the learned potential PET-MAD and D3 (90 atoms): 174 s on 16 vCPUs (AMD EPYC).", "r²SCAN+rVV10 relaxation of a slab in our DFT code, 5 runs (40 to 90 atoms): 127 to 419 s each on 16 vCPUs (Intel Xeon).", "r²SCAN+rVV10 single point of a slab in our DFT code, 5 runs (40 to 90 atoms): 78 to 418 s each on 16 vCPUs (Intel Xeon)."]}